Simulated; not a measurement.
{"formula": "GeS2", "space_group": "I-42d", "property": "point defect", "of": {"defect": "interstitial H"}, "method": {"name": "r²SCAN supercell at one k-point, searched from several starting structures in PBEsol, corrected for its size, and set against HSE06's band edges", "program": "VASP 6.6.1, with our DFT code for the band edges and the permittivity, and pydefect 0.10.1 for the correction", "known_error": "This sort of defect wasn't checked systematically, but donors' levels deeper than 0.1 eV were 0.4 eV from measured ones on average, and anion vacancies' 0.6 eV; formation energies were 0.5 eV off for Schottky and Frenkel pairs, nearly all in halides, and a like calculation of neutral oxygen vacancies was 0.8 eV off."}, "notes": ["Charges from +1 to −1 were calculated, in a supercell of 48 atoms whose images lie 11.4 Å apart. There, at one mean-value k-point, away from Γ, VASP relaxed eleven defect structures with PBEsol, and then, with r²SCAN, the best at each charge that the defect held. A relaxation stops, often at its first step in the second functional, once it is predicted to gain under 4 meV more in the first or 8 meV in the second, and that gain is counted. One that runs out of steps may have up to 50 meV left. The size correction (after Kumagai and Oba) uses a static permittivity of 7.5 to 9.0 by axis.", "The remaining notes are on the crystal's structure and ground state.", "The measured crystal that matches it was made under high pressure, and may be only metastable at normal pressure.", "A real form can lie above another if it is made at high pressure or temperature. DFT can also misrank two forms, as r²SCAN puts rutile above anatase, and hcp Co above bcc.", "The gap in r²SCAN is typically 20 to 30% too narrow, by our tests."], "caution": "Some of these results are doubtful; see the notes after them.", "values": {"host_band_gap_eV": 3.7, "stable_charges": [1, -1], "transition_levels": [{"charges": "+1/-1", "above_valence_band_eV": 2.23, "below_conduction_band_eV": 1.47}], "formation_energy_with_fermi_level_at_valence_band_top_eV": {"+1": -0.46, "0": 2.01, "-1": 4.01}, "formation_energy_with_fermi_level_in_mid_gap_eV": 1.39, "growth_for_these_energies": {"favours_the_defect": "most", "chemical_potentials_from_elements_at_0_K_eV": {"H": -0.71}, "in_equilibrium_with": ["H₂ gas at 1000 K and 1 bar"]}, "capture_of_a_carrier": {"charge_before": -1, "captures": "hole", "zero_phonon_line_eV": 2.0, "relaxation_energy_eV": 0.63, "mean_phonon_energy_meV": 39, "huang_rhys_factor": 16.2, "classical_barrier_to_nonradiative_capture_eV": 0.74, "emission_peak_if_radiative_eV": 1.37, "emission_width_at_300_K_eV": 0.46}}, "structure": {"cell": {"a": 5.676, "c": 9.018}, "sites": [["Ge", "4a", 0, 0, 0], ["S", "8d", 0.2283, 0.25, 0.125]], "relaxed_in": "r²SCAN", "starting_structure": "a measured one from the Crystallography Open Database"}, "ground_state": {"method": "r²SCAN", "program": "our DFT code", "energy_above_hull_meV_per_atom": 7, "magnetic_order": "none"}, "notes_on_the_results": {"notes": ["Aligned by the mean electrostatic potential, HSE06's valence-band top lies 0.39 eV below r²SCAN's, and its conduction-band bottom 0.32 eV above r²SCAN's, whose gap is 2.99 eV with the supercell's settings. Unless it is said below, a deep level stays put while those edges move, so its depth changes by that edge's shift.", "The level (+1/−1) takes more than one electron at once (negative U), and there the charge 0 lies 0.23 eV higher.", "At a charge of +1, it has 1 S at 1.35 Å. At a charge of −1, it has 1 S at 1.35 Å.", "At a charge of −1 the defect can capture a hole from the valence-band top, which frees 2.00 eV. The atoms then move, by 4.7 amu^½ Å in mass-weighted distance, and give 0.63 eV to phonons, so the emission peaks at 1.37 eV. Of that relaxation, 0.07 eV is the correction for the cell's size, mostly for the ions' polarisation beyond it. The motion and its forces are only those within the cell. By the forces that set off that motion, the phonons' mean energy is 39 meV, and so the Huang–Rhys factor is 16. That makes the band 0.37 eV wide at half its height in the cold, and 0.46 eV at 300 K. The two states' parabolas cross 0.74 eV up, which is the classical barrier to capture without light. Any error in HSE06's gap passes into these energies. This capture is at the level (0/−1), 2.00 eV above the valence-band top and 1.70 eV below the conduction-band bottom. That isn't among the levels above, since the state at a charge of 0 misses being stable by 0.23 eV where it comes nearest. In that state, with one unpaired electron and 55% of the atoms' spin on one Ge and one S, it has 1 S at 1.34 Å. Stiff modes rule the phonons' mean energy, so the Huang–Rhys factor is a lower bound. In our tests in GaN, this method's emission peaks were 0.15 to 0.9 eV too low.", "H is bonded at −1 as it is at +1, so it isn't a hydride there, and the two electrons are on the host.", "H₂ is taken as no richer than at 1000 K and 1 bar, and all else is at 0 K. Steam and hydrogen's other gaseous compounds are counted only as solids at 0 K, so in a crystal that hydrogen reduces easily the true formation energy is higher. With the Fermi level less than 0.46 eV above the valence-band top its energy is below zero, so it would form until it had pushed the Fermi level back.", "Only the nearest neighbours are listed, so longer bonds may be left out. HSE06 often makes so wide a gap too narrow, by a few tenths of an eV or, in the widest, by over 2 eV, so levels may lie further from one edge or both than is given, and one just inside the true gap may be missed. The edges' error also passes into the formation energies of charged states, and of those with a shallow or localised carrier.", "The remaining notes are on the crystal's structure and ground state.", "Its volume ends 6% larger than in the measured structure from which it began, which is beyond the usual error.", "The crystal lies 7 meV per atom above another structure of this formula, a measured one (COD 2106673) in space group P2_1/c, whose strongest bonds, judged by their lengths, form layers."]}, "run_times": {"this_property": ["Our DFT code, r²SCAN single point (6 atoms, 75 k-points): 5 s on 4 vCPUs (AMD EPYC).", "Our DFT code, HSE06 single point with band energies (6 atoms, 75 k-points, bands at 7 k-points): 40 s on 16 vCPUs (AMD EPYC).", "Our DFT code, r²SCAN single point with band energies (6 atoms, 5×5×5 k-mesh, bands at 4 k-points): 6 s on 4 vCPUs (AMD EPYC).", "Our DFT code, r²SCAN DFPT Γ-point phonons, permittivity and Born charges with their ground state (6 atoms, 75 k-points, further k-points of its own for the field's response): 14 s on 16 vCPUs (AMD EPYC).", "pydefect, finite-size charge corrections, 12 runs: 1 to 3 s each on 4 vCPUs (AMD EPYC), summing to 23 s.", "Its runs, timed or not, include those on the perfect crystal, and any on an element, but not those behind its hull of competing phases."]}}